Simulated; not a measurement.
{"formula": "Yb2(C8H4O4)3·6H2O", "space_group": "P-1", "property": "a calculation that gave no result", "of": {"calculation": "the peeling of one layer"}, "method": {"name": "the peeling of one layer, for the crystal as relaxed in r²SCAN+rVV10", "program": "The DFT code for the ground state"}, "notes": ["The remaining notes are on the crystal's structure and ground state.", "r²SCAN binds trivalent Yb too weakly, by about 0.6 eV for each Yb atom beyond its usual error, and divalent YbCl₂ by 0.4, in our tests against measurement. It also puts Yb's filled 4f levels too high, which narrows the gap of a compound of divalent Yb or closes it.", "Beside the open 4f shell of trivalent Ce, Eu or Yb, the gap in r²SCAN+rVV10 usually opens at the 4f levels, and was 4 to 8 times too narrow in our tests on five oxides.", "r²SCAN+rVV10 can choose the wrong magnetic order, or give one to a crystal that really has none."], "caution": "Some of these results are doubtful; see the notes after them.", "structure": {"cell": {"a": 7.87, "b": 9.044, "c": 10.423, "alpha": 71.35, "beta": 72.39, "gamma": 75.39}, "sites": [["Yb", "2i", 0.2342, 0.1994, 0.4959], ["H", "2i", 0.0243, 0.4545, 0.6262], ["H", "2i", 0.1166, 0.7446, 0.8479], ["H", "2i", 0.0579, 1.0055, 0.1715], ["H", "2i", 0.1007, 0.8864, 0.6146], ["H", "2i", 0.2041, 0.6089, 0.0724], ["H", "2i", 0.1568, 0.1133, 0.9129], ["H", "2i", 0.2042, 0.5129, 0.5275], ["H", "2i", 0.3127, 0.8461, 0.5877], ["H", "2i", 0.3881, 0.2622, 0.0983], ["H", "2i", 0.4632, 0.6652, 0.4928], ["H", "2i", 0.4644, 0.4399, 0.3781], ["H", "2i", 0.5262, 0.6414, 0.1602], ["C", "2i", 0.0654, 0.638, 0.9149], ["C", "2i", 0.0494, 0.4243, 0.1254], ["C", "2i", 0.1144, 0.5626, 0.04], ["C", "2i", 0.1064, 0.3438, 0.2578], ["C", "2i", 0.1806, 0.9497, 0.1113], ["C", "2i", 0.2183, 0.7481, 0.3338], ["C", "2i", 0.2343, 1.0084, 0.9679], ["C", "2i", 0.2846, 0.8167, 0.181], ["C", "2i", 0.389, 0.9303, 0.8919], ["C", "2i", 0.4438, 0.743, 0.1058], ["C", "2i", 0.4388, 0.9863, 0.7362], ["C", "2i", 0.4929, 0.7975, 0.9617], ["O", "2i", 0.0555, 0.794, 0.3896], ["O", "2i", 0.0798, 0.2047, 0.3246], ["O", "2i", 0.1513, 0.4181, 0.5879], ["O", "2i", 0.1854, 0.4161, 0.3034], ["O", "2i", 0.2113, 0.9333, 0.5806], ["O", "2i", 0.3248, 0.6436, 0.3997], ["O", "2i", 0.3562, 0.1186, 0.6798], ["O", "2i", 0.444, 0.1026, 0.3309], ["O", "2i", 0.4933, 0.3299, 0.4298]], "relaxed_in": "r²SCAN+rVV10", "starting_structure": "a measured one from the Crystallography Open Database"}, "ground_state": {"method": "r²SCAN+rVV10", "program": "dft", "energy_above_hull_meV_per_atom": 126, "magnetic_order": "ferromagnetic", "kind_of_order_is_decided_in_this_method": false}, "notes_on_the_results": {"notes": ["Those differ slightly, which adds to the error of any difference between the runs, and can by itself fail a check.", "One of the crystal's layers was to be taken out into vacuum, but the free layer's band gap or moments differ so much from the crystal's that its magnetic electrons may have settled in another state, so the two energies aren't compared.", "The remaining notes are on the crystal's structure and ground state.", "Its volume ends 5% smaller than in the measured structure from which it began. The calculation leaves out thermal and zero-point expansion.", "The magnetic order is undecided, since the lowest states are too close to rank with confidence."]}, "run_times": {"this_calculation": ["r²SCAN+rVV10 single point, 2 runs (68 atoms, spin-polarised): 79 s (9 k-points, cell with vacuum) and 87 s (81 k-points) on 16 vCPUs (AMD EPYC).", "r²SCAN+rVV10 single point (68 atoms, 9 k-points, spin-polarised, cell with vacuum): 8.4 min on 32 vCPUs (AMD EPYC).", "Together these used 5.2 vCPU-hours."]}}